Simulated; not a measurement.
{"formula": "La4Cu2Sn5", "space_group": "C2/m", "property": "relaxed structure and formation energy", "method": {"name": "r²SCAN", "program": "dft", "known_error": "On alloys and other crystals with few anions or none in our tests, it missed measured formation enthalpies by 0.05 eV per atom and volumes by 1.5% on average. Its competing phases and elements may have used any of our builds. Put on one zero, their energies agreed within 0.13 meV per atom in nine of ten, but about one magnetic run in fifty ended in another state."}, "notes": ["A learned potential took the relaxation's first steps, and DFT finished it. No distortion of lower symmetry was looked for, except any that an order of spins or orbitals brings, so the crystal may be unstable against one.", "The values with spin–orbit coupling rest on a further run, with no atom moved. All the others leave it out.", "The hull is built from a list of measured and predicted phases of these elements, in the same method. Most of those were relaxed by a learned potential and then loosely by DFT, which in a few left the potential's cell as it was.", "In our tests the cohesive energies of 22 transition metals missed by 0.4 eV per atom on average, and a compound carries its elements' errors in proportion.", "The states at the Fermi level are averaged over about 0.1 eV.", "A label such as La1 counts that element's sites, in the structure's order.", "The formation energy is relative to double hcp La, fcc Cu and grey Sn.", "Our list of phases has no other structure of this formula, so none was compared.", "r²SCAN puts grey tin, the reference for Sn, about 0.1 eV per atom too far below white tin, the metal (against the real difference in Mehl et al., arXiv:2010.07168). So a metal's formation energy can be about 0.1 eV too high for each Sn atom, as our fit to measured intermetallics also finds, with a wide scatter. That changes its energy above the hull only where elemental Sn is a competing phase."], "structure": {"cell": {"a": 14.793, "b": 4.674, "c": 11.231, "beta": 130.16}, "sites": [["La", "4i", 0.065, 0, 0.7247], ["La", "4i", 0.3329, 0, 0.7143], ["Cu", "4i", 0.2351, 0, 0.1399], ["Sn", "2a", 0, 0, 0], ["Sn", "4i", 0.3541, 0, 0.0224], ["Sn", "4i", 0.3762, 0, 0.4478]], "relaxed_in": "r²SCAN", "before_relaxation": {"source": "a guess, made by putting other elements into another crystal's structure, and relaxing or resizing it with learned potentials", "space_group": "C2/m", "cell": {"a": 14.914, "b": 4.655, "c": 11.267, "beta": 130.28}, "sites": [["La", "4i", 0.0629, 0, 0.7244], ["La", "4i", 0.3324, 0, 0.7134], ["Cu", "4i", 0.2381, 0, 0.1399], ["Sn", "2a", 0, 0, 0], ["Sn", "4i", 0.3537, 0, 0.0206], ["Sn", "4i", 0.3776, 0, 0.4483]]}}, "values": {"formation_energy_eV_per_atom": -0.746, "energy_above_hull_meV_per_atom": 5, "cohesive_energy_eV_per_atom": 4.37, "band_gap_eV": 0.0, "states_at_fermi_level_per_eV_per_atom": 0.36, "unenhanced_sommerfeld_coefficient_mJ_per_K2_per_mol_of_atoms": 0.84, "density_g_per_cm3": 7.14, "volume_Å3_per_atom": 26.97, "magnetic_order": "none", "formation_energy_with_spin_orbit_eV_per_atom": -0.748, "band_gap_with_spin_orbit_eV": 0.0, "states_at_fermi_level_with_spin_orbit_per_eV_per_atom": 0.36, "dimensions_of_bonding": 3, "is_polar": false, "nearest_neighbours_Å": {"Cu–Sn": 2.65, "La–Sn": 3.25}, "neighbours": {"La1": "8 Sn at 3.25 to 3.78 Å, 3 Cu (2 at 3.27 and 1 at 3.60 Å) and 4 La (1 at 4.04, 1 at 4.08 and 2 at 4.09 Å)", "La2": "7 Sn at 3.27 to 3.54 Å, 2 Cu at 3.36 Å and 3 La (1 at 4.04 and 2 at 4.09 Å)", "Cu": "5 Sn at 2.65 to 2.80 Å and 5 La (2 at 3.27, 2 at 3.36 and 1 at 3.60 Å)", "Sn1": "2 Cu at 2.74 Å (180° apart), 4 Sn at 3.30 Å and 6 La (4 at 3.41 and 2 at 3.78 Å)", "Sn2": "3 Cu (2 at 2.72 and 1 at 2.80 Å), 5 La at 3.25 to 3.54 Å and 2 Sn at 3.30 Å", "Sn3": "1 Cu at 2.65 Å, 1 Sn at 3.04 Å and 7 La at 3.33 to 3.48 Å"}, "lowest_mixture_of_other_formulas": [{"formula": "La3Cu2Sn4", "space_group": "C2/m", "share_of_atoms": 0.818, "formation_energy_eV_per_atom": -0.714, "structure_is_from": "Alexandria"}, {"formula": "LaSn", "space_group": "Cmcm", "share_of_atoms": 0.182, "formation_energy_eV_per_atom": -0.919, "structure_is_from": "the Materials Project"}], "energy_above_that_mixture_meV_per_atom": 5}, "notes_on_the_results": {"notes": ["The relaxed crystal is itself among the listed phases, one built by analogy with a form of La₄Co₂Sn₅.", "No lower state came from starting with parallel or opposed spins."]}, "run_times": {"relaxation_and_ground_state": ["The learned potential PET-MAD, first guess at the structure, which DFT may not use (11 atoms): 11 s on 4 vCPUs (AMD EPYC).", "r²SCAN single point, 5 runs (11 atoms): from 18 s (120 k-points, light settings) to 25 s (30 k-points, spin-polarised) on 4 vCPUs (AMD EPYC), summing to 1.7 min.", "r²SCAN single point, 9 runs: from 12 s (11 atoms, 120 k-points, spin-polarised, light settings) to 47 s (22 atoms, 72 k-points, spin-polarised, light settings) on 16 vCPUs (AMD EPYC), summing to 3.9 min.", "r²SCAN relaxation (11 atoms, 144 k-points, 6 steps): 19 s on 16 vCPUs (AMD EPYC).", "r²SCAN single point with band energies (11 atoms, 180 k-points, bands at 225 k-points): 28 s on 16 vCPUs (AMD EPYC).", "r²SCAN single point with density of states (11 atoms, 72 k-points, 576-point k-mesh for the density of states): 14 s on 16 vCPUs (AMD EPYC).", "r²SCAN+SOC single point with density of states (11 atoms, 72 k-points, 576-point k-mesh for the density of states): 60 s on 16 vCPUs (AMD EPYC).", "Together these used 1.7 vCPU-hours."]}}